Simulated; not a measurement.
{"formula": "TiV2O7", "space_group": "Pa-3", "property": "dielectric response", "method": {"name": "r²SCAN perturbation theory, at 0 K", "program": "dft", "known_error": "In our tests against measurements, in r²SCAN, electronic permittivities under 5, in transition metals' compounds, were typically 10% off (4 crystals), and static ones over 40 were from 6 to 130% too high, the largest worst (8, mostly measured at room temperature)."}, "notes": ["The indices and the reflectance, at normal incidence, hold well below the gap and above the vibrations, and the polarisability is by Clausius and Mossotti's relation.", "Tensors have x along a and y in the plane of a and b, and a Born tensor is that of the atom at its site's listed position, with a row for each direction of the field. An element's sites are numbered in the structure's order.", "The listed frequencies are harmonic, at Γ and transverse, with each degenerate set given once. Stability away from Γ wasn't calculated.", "The remaining notes are on the crystal's structure and ground state.", "In our tests on thirteen oxides of pentavalent V, the gap in r²SCAN was from 13% narrower than the measured one to 30% wider, and more often wider."], "structure": {"cell": {"a": 8.566}, "sites": [["Ti", "4a", 0, 0, 0], ["V", "8c", 0.3812, 0.3812, 0.3812], ["O", "4b", 0.5, 0.5, 0.5], ["O", "24d", 0.0643, 0.6933, 0.4013]], "relaxed_in": "r²SCAN", "starting_structure": "a calculated one from the Materials Project"}, "values": {"static_permittivity": 44.6, "electronic_permittivity": 4.86, "ionic_permittivity": 39.7, "refractive_index": 2.2, "principal_refractive_indices": [2.204, 2.204, 2.204], "birefringence": 0.0, "reflectance_below_the_gap": 0.141, "electronic_polarisability_Å3_per_formula_unit": 21.1, "static_permittivity_tensor": [[44.6, 0, 0], [0, 44.6, 0], [0, 0, 44.6]], "electronic_permittivity_tensor": [[4.86, 0, 0], [0, 4.86, 0], [0, 0, 4.86]], "born_charges_e": [{"site": "Ti", "mean": 8.73, "tensor": [[8.73, 0.88, -1.1], [-1.1, 8.73, 0.88], [0.88, -1.1, 8.73]]}, {"site": "V", "mean": 5.37, "tensor": [[5.37, 0.08, -0.45], [-0.45, 5.37, 0.08], [0.08, -0.45, 5.37]]}, {"site": "O1", "mean": -2.44, "tensor": [[-2.44, -1.95, -1.96], [-1.96, -2.44, -1.95], [-1.95, -1.96, -2.44]]}, {"site": "O2", "mean": -2.84, "tensor": [[-1.29, -1.36, 0.52], [-1.58, -5.97, 1.41], [0.37, 1.26, -1.26]]}], "infrared_active_frequencies_cm-1": [67, 89, 110, 142, 176, 219, 248, 268, 303, 306, 347, 375, 405, 710, 769, 783, 1000], "permittivity_that_each_adds": [3.04, 3.65, 6.74, 0.35, 0.87, 19.7, 0.02, 1.15, 0.33, 0.0, 0.21, 0.53, 0.37, 0.75, 1.99, 0.07, 0.01], "other_optical_frequencies_cm-1": [67, 69, 104, 111, 125, 171, 189, 200, 203, 228, 256, 270, 284, 288, 297, 297, 305, 357, 361, 386, 388, 407, 498, 506, 715, 744, 764, 776, 972, 993, 1023, 1049], "highest_polar_longitudinal_frequency_cm-1": 1029}, "ground_state": {"method": "r²SCAN", "program": "dft", "energy_above_hull_meV_per_atom": 0, "magnetic_order": "none"}, "notes_on_the_results": {"notes": ["Of the 39.7 that the ions add to the mean permittivity, 19.7 comes from the vibration at 219 cm⁻¹ (kinetic energy 50% Ti and 45% O), 6.74 from that at 110 cm⁻¹ (75% O, 15% Ti and 10% V) and 3.65 from that at 89 cm⁻¹ (65% O and 29% V). The lowest vibration that adds 0.1 or more is at 67 cm⁻¹ (51% O, 32% V and 18% Ti), and adds 3.04. The polar vibrations' mean frequency, weighted by what each adds and taken over inverse squares, is 135 cm⁻¹.", "The lowest optical vibration's kinetic energy is 51% O, 32% V and 18% Ti, and the highest one's 81% O and 19% V.", "The structure's symmetry forbids piezoelectricity."]}, "run_times": {"this_property": ["r²SCAN DFPT Γ-point phonons, permittivity and Born charges with their ground state (40 atoms, 32 k-points, further k-points of its own for the field's response): 5.6 min on 16 vCPUs (Intel Xeon)."]}}